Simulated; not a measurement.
{"material": "amorphous In₀.₆Zn₀.₄O₁.₃ on GaN", "family": "amorphous insulators on GaN and silicon carbide", "design": {"channel": "GaN", "host": "In", "guest": "Zn", "share": 0.4, "nitrogen": 0}, "what": "one periodic stack of amorphous In₀.₆Zn₀.₄O₁.₃ and GaN(0001), with two interfaces", "formula": "Ga120In34Zn23H18N120O83", "method": "Quenched from the melt with the learned potential PET-MAD, and partly relaxed in r²SCAN with the channel's inner planes held. The barriers use this stack's line-up, HSE06 edges for the channel, and dielectric-dependent PBE0 edges for the vibrating glass. The channel is two mirrored halves, whose backs are capped with hydrogen and face each other across a gap.", "check_against_measurements": {"summary": "Barriers for holes were compared with 18 photoemission values from three groups, mostly of simple oxides on GaN. A change of insulator within one group's values was 0.63 eV off, against 1.03 eV for predicting no change, but among the metal oxides alone it was hardly better than predicting no change. Barriers for electrons failed the same check (1.6 eV off, no better than no change), and oxynitrides, the interface's own dipole and the other properties are unchecked.", "properties": {"barrier for holes": {"bar": "missed, with an error in a change of 0.63 eV, where 0.5 was allowed and predicting no change gives 1.03", "least_change_taken_as_resolved": "0.65 eV"}}, "failed": {"barrier for electrons": "an error in a change of 1.63 eV, against a bar of 0.50 and 1.60 for predicting no change"}}, "known_limit": "Against 12 measured cases on GaN and SiC, ten of this method's conduction edges were within about 0.8 eV, as often high as low. MgO's was about 3 eV too low, and that of an oxide of Al and Ti 1.5 eV too high. So a change in the barrier for electrons between insulators was no better than predicting none.", "caveats": ["By our own rule, a cell is partly crystallised if its cations' strongest Bragg peak is over half a perfect crystal's. Glassy ones have 0.15 to 0.4 of it, and some lie between.", "The hybrid's gaps of these glasses can miss those of real films by about 2 eV either way. Silica's is 9.9 eV against a measured 8.9 (Afanas'ev and Stesmans, 2000), and MgO's barriers on GaN are 2.3 eV for holes and 0.1 for electrons, against a measured 1.2 and 2.8 (Supardan and colleagues, 2019)."], "quench_ps": 13.8, "partly_crystallised": false, "strongest_bragg_peak_of_the_cations": 0.436, "barriers_ev": {"electrons": -1.615, "holes": 0.787}, "r2scan_gap_at_one_k_point_ev": 1.156, "largest_force_left_ev_angstrom": 0.903, "structure_from_learned_potential": {"lattice_angstrom": [[9.567, 5.524, 0.0], [-9.567, 5.524, 0.0], [0.0, 0.0, 47.255]], "sites_fractional": [["Ga", 0.0006, 0.5027, 0.5941], ["Ga", 0.1662, 0.834, 0.5932], ["Ga", 0.0004, 0.0025, 0.5923], ["Ga", 0.1678, 0.3363, 0.5936], ["Ga", 0.3342, 0.6696, 0.5942], ["Ga", 0.3344, 0.1701, 0.5928], ["Ga", 0.5028, 0.5039, 0.5936], ["Ga", 0.6658, 0.8353, 0.5936], ["Ga", 0.5013, 0.0021, 0.5941], ["Ga", 0.6669, 0.3357, 0.594], ["Ga", 0.8336, 0.6676, 0.5936], ["Ga", 0.8326, 0.1677, 0.5936], ["N", 0.1667, 0.6674, 0.5802], ["N", 0.3341, 0.0017, 0.5804], ["N", 0.1676, 0.1701, 0.5797], ["N", 0.3342, 0.5028, 0.5804], ["N", 0.4993, 0.8353, 0.5801], ["N", 0.5015, 0.336, 0.58], ["N", 0.6683, 0.67, 0.5799], ["N", 0.8328, 0.0022, 0.5799], ["N", 0.667, 0.1687, 0.5804], ["N", 0.834, 0.5007, 0.5802], ["N", 0.0004, 0.835, 0.5798], ["N", 1.0, 0.3352, 0.5807], ["Ga", 0.1667, 0.6665, 0.539], ["Ga", 0.3336, 0.0001, 0.539], ["Ga", 0.1669, 0.1673, 0.5386], ["Ga", 0.3336, 0.5005, 0.5391], ["Ga", 0.4998, 0.8335, 0.539], ["Ga", 0.5006, 0.3339, 0.5388], ["Ga", 0.667, 0.6671, 0.5389], ["Ga", 0.8329, 0.0002, 0.5388], ["Ga", 0.6666, 0.1669, 0.539], ["Ga", 0.8335, 0.5, 0.539], ["Ga", 0.9999, 0.8332, 0.5387], ["Ga", 1.0, 0.3336, 0.5391], ["N", 0.0, 0.5, 0.5252], ["N", 0.1667, 0.8333, 0.5252], ["N", 0.0, 0.0, 0.5252], ["N", 0.1667, 0.3333, 0.5252], ["N", 0.3333, 0.6667, 0.5252], ["N", 0.3333, 0.1667, 0.5252], ["N", 0.5, 0.5, 0.5252], ["N", 0.6667, 0.8333, 0.5252], ["N", 0.5, 0.0, 0.5252], ["N", 0.6667, 0.3333, 0.5252], ["N", 0.8333, 0.6667, 0.5252], ["N", 0.8333, 0.1667, 0.5252], ["Ga", 0.0, 0.5, 0.4838], ["Ga", 0.1667, 0.8333, 0.4838], ["Ga", 0.0, 0.0, 0.4838], ["Ga", 0.1667, 0.3333, 0.4838], ["Ga", 0.3333, 0.6667, 0.4838], ["Ga", 0.3333, 0.1667, 0.4838], ["Ga", 0.5, 0.5, 0.4838], ["Ga", 0.6667, 0.8333, 0.4838], ["Ga", 0.5, 0.0, 0.4838], ["Ga", 0.6667, 0.3333, 0.4838], ["Ga", 0.8333, 0.6667, 0.4838], ["Ga", 0.8333, 0.1667, 0.4838], ["N", 0.1667, 0.6667, 0.4703], ["N", 0.3333, 1.0, 0.4703], ["N", 0.1667, 0.1667, 0.4703], ["N", 0.3333, 0.5, 0.4703], ["N", 0.5, 0.8333, 0.4703], ["N", 0.5, 0.3333, 0.4703], ["N", 0.6667, 0.6667, 0.4703], ["N", 0.8333, 1.0, 0.4703], ["N", 0.6667, 0.1667, 0.4703], ["N", 0.8333, 0.5, 0.4703], ["N", 0.0, 0.8333, 0.4703], ["N", 1.0, 0.3333, 0.4703], ["Ga", 0.1667, 0.6667, 0.4289], ["Ga", 0.3333, 1.0, 0.4289], ["Ga", 0.1667, 0.1667, 0.4289], ["Ga", 0.3333, 0.5, 0.4289], ["Ga", 0.5, 0.8333, 0.4289], ["Ga", 0.5, 0.3333, 0.4289], ["Ga", 0.6667, 0.6667, 0.4289], ["Ga", 0.8333, 1.0, 0.4289], ["Ga", 0.6667, 0.1667, 0.4289], ["Ga", 0.8333, 0.5, 0.4289], ["Ga", 0.0, 0.8333, 0.4289], ["Ga", 1.0, 0.3333, 0.4289], ["N", 0.0, 0.5, 0.4153], ["N", 0.1667, 0.8333, 0.4153], ["N", 0.0, 0.0, 0.4153], ["N", 0.1667, 0.3333, 0.4153], ["N", 0.3333, 0.6667, 0.4153], ["N", 0.3333, 0.1667, 0.4153], ["N", 0.5, 0.5, 0.4153], ["N", 0.6667, 0.8333, 0.4153], ["N", 0.5, 0.0, 0.4153], ["N", 0.6667, 0.3333, 0.4153], ["N", 0.8333, 0.6667, 0.4153], ["N", 0.8333, 0.1667, 0.4153], ["Ga", 0.0, 0.5, 0.3739], ["Ga", 0.1667, 0.8333, 0.3739], ["Ga", 0.0, 0.0, 0.3739], ["Ga", 0.1667, 0.3333, 0.3739], ["Ga", 0.3333, 0.6667, 0.3739], ["Ga", 0.3333, 0.1667, 0.3739], ["Ga", 0.5, 0.5, 0.3739], ["Ga", 0.6667, 0.8333, 0.3739], ["Ga", 0.5, 0.0, 0.3739], ["Ga", 0.6667, 0.3333, 0.3739], ["Ga", 0.8333, 0.6667, 0.3739], ["Ga", 0.8333, 0.1667, 0.3739], ["N", 0.1667, 0.6667, 0.3604], ["N", 0.3333, 1.0, 0.3604], ["N", 0.1667, 0.1667, 0.3604], ["N", 0.3333, 0.5, 0.3604], ["N", 0.5, 0.8333, 0.3604], ["N", 0.5, 0.3333, 0.3604], ["N", 0.6667, 0.6667, 0.3604], ["N", 0.8333, 1.0, 0.3604], ["N", 0.6667, 0.1667, 0.3604], ["N", 0.8333, 0.5, 0.3604], ["N", 0.0, 0.8333, 0.3604], ["N", 1.0, 0.3333, 0.3604], ["H", 0.3333, 1.0, 0.3388], ["H", 0.1667, 0.1667, 0.3388], ["H", 0.3333, 0.5, 0.3388], ["H", 0.5, 0.8333, 0.3388], ["H", 0.6667, 0.6667, 0.3388], ["H", 0.6667, 0.1667, 0.3388], ["H", 0.8333, 0.5, 0.3388], ["H", 0.0, 0.8333, 0.3388], ["H", 1.0, 0.3333, 0.3388], ["Ga", 0.9952, 0.4941, 0.9984], ["Ga", 0.1689, 0.8311, 0.9989], ["Ga", 0.9965, 0.9965, 0.0002], ["Ga", 0.164, 0.3304, 0.9983], ["Ga", 0.3283, 0.6611, 0.9993], ["Ga", 0.3295, 0.1614, 0.0003], ["Ga", 0.4973, 0.4974, 0.0008], ["Ga", 0.6663, 0.8317, 0.0003], ["Ga", 0.4963, 0.9954, 0.9991], ["Ga", 0.6658, 0.3294, 0.9998], ["Ga", 0.829, 0.6592, 0.0005], ["Ga", 0.8323, 0.1633, 0.9983], ["N", 0.1615, 0.6617, 0.013], ["N", 0.3318, 0.9965, 0.0136], ["N", 0.1638, 0.1638, 0.0133], ["N", 0.3291, 0.4957, 0.0134], ["N", 0.497, 0.829, 0.0131], ["N", 0.498, 0.3289, 0.0134], ["N", 0.6655, 0.6648, 0.0141], ["N", 0.8318, 0.9986, 0.0136], ["N", 0.6647, 0.1617, 0.0128], ["N", 0.8312, 0.4947, 0.0137], ["N", 0.999, 0.8291, 0.0127], ["N", 0.9974, 0.3298, 0.0128], ["Ga", 0.1658, 0.6659, 0.0543], ["Ga", 0.3332, 0.9994, 0.0547], ["Ga", 0.1664, 0.1668, 0.0545], ["Ga", 0.3324, 0.4993, 0.0545], ["Ga", 0.4995, 0.8327, 0.0544], ["Ga", 0.5, 0.3327, 0.0547], ["Ga", 0.6667, 0.6667, 0.055], ["Ga", 0.8333, 0.0003, 0.0547], ["Ga", 0.6667, 0.1659, 0.0543], ["Ga", 0.8335, 0.4992, 0.0548], ["Ga", 0.0003, 0.8329, 0.0543], ["Ga", 0.9998, 0.3329, 0.0541], ["N", 0.0, 0.5, 0.0685], ["N", 0.1667, 0.8333, 0.0685], ["N", 0.0, 0.0, 0.0685], ["N", 0.1667, 0.3333, 0.0685], ["N", 0.3333, 0.6667, 0.0685], ["N", 0.3333, 0.1667, 0.0685], ["N", 0.5, 0.5, 0.0685], ["N", 0.6667, 0.8333, 0.0685], ["N", 0.5, 0.0, 0.0685], ["N", 0.6667, 0.3333, 0.0685], ["N", 0.8333, 0.6667, 0.0685], ["N", 0.8333, 0.1667, 0.0685], ["Ga", 0.0, 0.5, 0.1099], ["Ga", 0.1667, 0.8333, 0.1099], ["Ga", 0.0, 0.0, 0.1099], ["Ga", 0.1667, 0.3333, 0.1099], ["Ga", 0.3333, 0.6667, 0.1099], ["Ga", 0.3333, 0.1667, 0.1099], ["Ga", 0.5, 0.5, 0.1099], ["Ga", 0.6667, 0.8333, 0.1099], ["Ga", 0.5, 0.0, 0.1099], ["Ga", 0.6667, 0.3333, 0.1099], ["Ga", 0.8333, 0.6667, 0.1099], ["Ga", 0.8333, 0.1667, 0.1099], ["N", 0.1667, 0.6667, 0.1235], ["N", 0.3333, 1.0, 0.1235], ["N", 0.1667, 0.1667, 0.1235], ["N", 0.3333, 0.5, 0.1235], ["N", 0.5, 0.8333, 0.1235], ["N", 0.5, 0.3333, 0.1235], ["N", 0.6667, 0.6667, 0.1235], ["N", 0.8333, 1.0, 0.1235], ["N", 0.6667, 0.1667, 0.1235], ["N", 0.8333, 0.5, 0.1235], ["N", 0.0, 0.8333, 0.1235], ["N", 1.0, 0.3333, 0.1235], ["Ga", 0.1667, 0.6667, 0.1649], ["Ga", 0.3333, 1.0, 0.1649], ["Ga", 0.1667, 0.1667, 0.1649], ["Ga", 0.3333, 0.5, 0.1649], ["Ga", 0.5, 0.8333, 0.1649], ["Ga", 0.5, 0.3333, 0.1649], ["Ga", 0.6667, 0.6667, 0.1649], ["Ga", 0.8333, 1.0, 0.1649], ["Ga", 0.6667, 0.1667, 0.1649], ["Ga", 0.8333, 0.5, 0.1649], ["Ga", 0.0, 0.8333, 0.1649], ["Ga", 1.0, 0.3333, 0.1649], ["N", 0.0, 0.5, 0.1784], ["N", 0.1667, 0.8333, 0.1784], ["N", 0.0, 0.0, 0.1784], ["N", 0.1667, 0.3333, 0.1784], ["N", 0.3333, 0.6667, 0.1784], ["N", 0.3333, 0.1667, 0.1784], ["N", 0.5, 0.5, 0.1784], ["N", 0.6667, 0.8333, 0.1784], ["N", 0.5, 0.0, 0.1784], ["N", 0.6667, 0.3333, 0.1784], ["N", 0.8333, 0.6667, 0.1784], ["N", 0.8333, 0.1667, 0.1784], ["Ga", 0.0, 0.5, 0.2198], ["Ga", 0.1667, 0.8333, 0.2198], ["Ga", 0.0, 0.0, 0.2198], ["Ga", 0.1667, 0.3333, 0.2198], ["Ga", 0.3333, 0.6667, 0.2198], ["Ga", 0.3333, 0.1667, 0.2198], ["Ga", 0.5, 0.5, 0.2198], ["Ga", 0.6667, 0.8333, 0.2198], ["Ga", 0.5, 0.0, 0.2198], ["Ga", 0.6667, 0.3333, 0.2198], ["Ga", 0.8333, 0.6667, 0.2198], ["Ga", 0.8333, 0.1667, 0.2198], ["N", 0.1667, 0.6667, 0.2334], ["N", 0.3333, 1.0, 0.2334], ["N", 0.1667, 0.1667, 0.2334], ["N", 0.3333, 0.5, 0.2334], ["N", 0.5, 0.8333, 0.2334], ["N", 0.5, 0.3333, 0.2334], ["N", 0.6667, 0.6667, 0.2334], ["N", 0.8333, 1.0, 0.2334], ["N", 0.6667, 0.1667, 0.2334], ["N", 0.8333, 0.5, 0.2334], ["N", 0.0, 0.8333, 0.2334], ["N", 1.0, 0.3333, 0.2334], ["H", 0.3333, 1.0, 0.255], ["H", 0.1667, 0.1667, 0.255], ["H", 0.3333, 0.5, 0.255], ["H", 0.5, 0.8333, 0.255], ["H", 0.6667, 0.6667, 0.255], ["H", 0.6667, 0.1667, 0.255], ["H", 0.8333, 0.5, 0.255], ["H", 0.0, 0.8333, 0.255], ["H", 1.0, 0.3333, 0.255], ["Zn", 0.9633, 0.5675, 0.8394], ["Zn", 0.3215, 0.9775, 0.927], ["O", 0.1592, 0.2458, 0.8561], ["O", 0.3589, 0.9267, 0.8067], ["In", 0.8157, 0.1922, 0.7762], ["Zn", 0.8302, 0.8307, 0.6521], ["O", 0.5799, 0.7472, 0.7323], ["Zn", 0.9836, 0.5036, 0.7754], ["O", 0.3403, 0.117, 0.8489], ["In", 0.9412, 0.749, 0.7713], ["O", 0.405, 0.1948, 0.7942], ["Zn", 0.4534, 0.3169, 0.7221], ["O", 0.1401, 0.9771, 0.9091], ["O", 0.8191, 0.6186, 0.8573], ["O", 0.3152, 0.1228, 0.7325], ["O", 0.8342, 0.9903, 0.6817], ["Zn", 0.5779, 0.3434, 0.7781], ["In", 0.7824, 0.8108, 0.7125], ["Zn", 0.0332, 0.3471, 0.7221], ["O", 0.3529, 0.5221, 0.6786], ["O", 0.0026, 0.3357, 0.6807], ["O", 0.9888, 0.8459, 0.6797], ["O", 0.9056, 0.5839, 0.8007], ["In", 0.4878, 0.8094, 0.939], ["In", 0.4953, 0.3325, 0.9414], ["O", 0.5071, 0.0069, 0.6334], ["In", 0.1799, 0.9265, 0.8303], ["Zn", 0.8263, 0.4918, 0.9325], ["O", 0.5018, 0.3452, 0.6811], ["O", 0.8296, 0.1585, 0.9588], ["O", 0.8186, 0.8235, 0.7883], ["O", 0.959, 0.9274, 0.7388], ["O", 0.671, 0.8324, 0.9609], ["Zn", 0.4075, 0.576, 0.7176], ["Zn", 0.5264, 0.8905, 0.7277], ["Zn", 0.4156, 0.8042, 0.7888], ["Zn", 0.2084, 0.6754, 0.8828], ["O", 0.3247, 0.1566, 0.9609], ["O", 0.6856, 0.0535, 0.7444], ["Zn", 0.7032, 0.501, 0.8274], ["O", 0.5061, 0.5011, 0.9623], ["In", 0.338, 0.8394, 0.6601], ["In", 0.9927, 0.8171, 0.9415], ["Zn", 0.0625, 0.0858, 0.8794], ["In", 0.9947, 0.6774, 0.6606], ["O", 0.832, 0.7937, 0.9109], ["O", 0.678, 0.2428, 0.7942], ["O", 0.3535, 0.8536, 0.7482], ["O", 0.209, 0.5217, 0.7302], ["In", 0.5011, 0.1758, 0.6594], ["O", 0.9881, 0.9881, 0.9608], ["O", 0.8339, 0.6653, 0.6324], ["In", 0.6537, 0.1498, 0.9362], ["In", 0.7638, 0.2581, 0.8695], ["O", 0.1594, 0.5042, 0.9065], ["O", 0.6704, 0.1744, 0.6823], ["In", 0.8328, 0.3406, 0.6583], ["Zn", 0.3063, 0.2468, 0.8266], ["O", 0.678, 0.6826, 0.6779], ["O", 0.0772, 0.2198, 0.7457], ["O", 0.6445, 0.4618, 0.9093], ["In", 0.1744, 0.5123, 0.6602], ["O", 0.3324, 0.3087, 0.9094], ["O", 0.5812, 0.7989, 0.8065], ["O", 0.3153, 0.6627, 0.9607], ["O", 0.3578, 0.8338, 0.905], ["O", 0.006, 0.6601, 0.9138], ["In", 0.1615, 0.1558, 0.9372], ["In", 0.343, 0.349, 0.657], ["O", 0.7634, 0.6469, 0.742], ["O", 0.3353, 0.6757, 0.6335], ["O", 0.1755, 0.8331, 0.9591], ["O", 0.9862, 0.4854, 0.9588], ["In", 0.1629, 0.9995, 0.6565], ["O", 0.3585, 0.6575, 0.86], ["O", 0.8745, 0.3497, 0.7391], ["In", 0.9936, 0.1621, 0.6583], ["O", 0.6286, 0.3193, 0.8497], ["O", 0.6668, 0.3369, 0.6333], ["O", 0.1505, 0.3161, 0.9594], ["O", 0.8195, 0.3132, 0.9108], ["O", 0.0291, 0.37, 0.7868], ["Zn", 0.8245, 0.9894, 0.9343], ["O", 0.474, 0.4753, 0.8604], ["In", 0.6673, 0.9961, 0.661], ["O", 0.8207, 0.6456, 0.9611], ["O", 0.0195, 0.6446, 0.7452], ["Zn", 0.1517, 0.6481, 0.9411], ["In", 0.0572, 0.3021, 0.8276], ["Zn", 0.9736, 0.0235, 0.7753], ["In", 0.7889, 0.8978, 0.8265], ["In", 0.603, 0.6673, 0.7714], ["O", 0.6648, 0.8393, 0.6325], ["O", 0.6681, 0.326, 0.9603], ["O", 0.3326, 0.1749, 0.632], ["O", 0.1644, 0.8308, 0.6324], ["O", 0.9041, 0.0999, 0.8052], ["O", 0.3306, 0.0068, 0.6781], ["O", 0.3724, 0.6152, 0.783], ["Zn", 0.6799, 0.1976, 0.7238], ["In", 0.4357, 0.5871, 0.826], ["O", 0.8314, 0.1692, 0.6334], ["O", 0.1683, 0.1739, 0.6798], ["O", 0.5075, 0.5086, 0.6323], ["O", 0.9907, 0.1419, 0.9118], ["O", 0.6553, 0.9781, 0.9133], ["Zn", 0.6605, 0.6627, 0.9446], ["In", 0.8154, 0.5039, 0.7257], ["Zn", 0.6656, 0.5154, 0.659], ["O", 0.9431, 0.3852, 0.8463], ["O", 0.1166, 0.9413, 0.7875], ["O", 0.2663, 0.378, 0.8096], ["In", 0.5197, 0.1259, 0.8242], ["In", 0.3188, 0.0137, 0.7677], ["In", 0.4708, 0.2852, 0.8802], ["O", 0.4862, 0.1587, 0.9127], ["O", 0.1205, 0.7429, 0.8542], ["In", 0.333, 0.4903, 0.8937], ["O", 0.1648, 0.676, 0.6834], ["O", 0.1659, 0.3382, 0.6332], ["O", 0.4887, 0.9875, 0.9598], ["O", 0.8271, 0.5036, 0.6818], ["In", 0.0025, 0.3296, 0.9327], ["O", 0.4206, 0.4456, 0.7435], ["O", 0.6709, 0.7984, 0.8606], ["In", 0.6649, 0.6341, 0.8847], ["In", 0.5356, 0.8658, 0.8767], ["Zn", 0.516, 0.6768, 0.657], ["O", 0.586, 0.5083, 0.7989], ["In", 0.1272, 0.094, 0.7206], ["O", 0.5172, 0.6632, 0.9113], ["In", 0.2383, 0.4125, 0.7668], ["Zn", 0.1993, 0.6933, 0.7271], ["O", 0.6266, 0.058, 0.8526], ["O", 1.0, 0.0056, 0.6314], ["In", 0.983, 0.7845, 0.8816], ["O", 0.0009, 0.9345, 0.8497], ["O", 0.0028, 0.5066, 0.634], ["O", 0.6217, 0.3292, 0.7378], ["O", 0.4996, 0.8445, 0.685]]}, "structure_after_r2scan": {"lattice_angstrom": [[9.567, 5.524, 0.0], [-9.567, 5.524, 0.0], [0.0, 0.0, 47.255]], "sites_fractional": [["Ga", 0.0021, 0.5018, 0.594], ["Ga", 0.1676, 0.8332, 0.5932], ["Ga", 0.0018, 0.0014, 0.5923], ["Ga", 0.1697, 0.3355, 0.5935], ["Ga", 0.3361, 0.6691, 0.594], ["Ga", 0.3359, 0.1691, 0.5931], ["Ga", 0.5043, 0.5028, 0.5937], ["Ga", 0.6674, 0.8345, 0.5932], ["Ga", 0.5026, 0.0016, 0.5941], ["Ga", 0.6682, 0.3352, 0.5945], ["Ga", 0.8348, 0.6662, 0.5935], ["Ga", 0.8343, 0.1673, 0.5936], ["N", 0.1683, 0.667, 0.5803], ["N", 0.3353, 0.0011, 0.5805], ["N", 0.1692, 0.1691, 0.5799], ["N", 0.3359, 0.5023, 0.5804], ["N", 0.501, 0.8352, 0.5801], ["N", 0.5029, 0.335, 0.5802], ["N", 0.6697, 0.6691, 0.5799], ["N", 0.8347, 0.0019, 0.58], ["N", 0.6684, 0.1685, 0.5806], ["N", 0.8351, 0.4995, 0.5803], ["N", 0.0017, 0.8341, 0.5799], ["N", 0.0017, 0.3346, 0.5807], ["Ga", 0.1669, 0.6665, 0.5389], ["Ga", 0.3338, 0.0001, 0.539], ["Ga", 0.1672, 0.1673, 0.5386], ["Ga", 0.3339, 0.5005, 0.539], ["Ga", 0.5, 0.8336, 0.5389], ["Ga", 0.5008, 0.3338, 0.5389], ["Ga", 0.6671, 0.667, 0.5388], ["Ga", 0.8332, 0.0002, 0.5387], ["Ga", 0.6667, 0.1671, 0.5391], ["Ga", 0.8334, 0.4997, 0.539], ["Ga", 0.0001, 0.8331, 0.5387], ["Ga", 0.0002, 0.3336, 0.5391], ["N", 0.0, 0.5, 0.5252], ["N", 0.1667, 0.8333, 0.5252], ["N", 0.0, 0.0, 0.5252], ["N", 0.1667, 0.3333, 0.5252], ["N", 0.3333, 0.6667, 0.5252], ["N", 0.3333, 0.1667, 0.5252], ["N", 0.5, 0.5, 0.5252], ["N", 0.6667, 0.8333, 0.5252], ["N", 0.5, 0.0, 0.5252], ["N", 0.6667, 0.3333, 0.5252], ["N", 0.8333, 0.6667, 0.5252], ["N", 0.8333, 0.1667, 0.5252], ["Ga", 0.0, 0.5, 0.4838], ["Ga", 0.1667, 0.8333, 0.4838], ["Ga", 0.0, 0.0, 0.4838], ["Ga", 0.1667, 0.3333, 0.4838], ["Ga", 0.3333, 0.6667, 0.4838], ["Ga", 0.3333, 0.1667, 0.4838], ["Ga", 0.5, 0.5, 0.4838], ["Ga", 0.6667, 0.8333, 0.4838], ["Ga", 0.5, 0.0, 0.4838], ["Ga", 0.6667, 0.3333, 0.4838], ["Ga", 0.8333, 0.6667, 0.4838], ["Ga", 0.8333, 0.1667, 0.4838], ["N", 0.1667, 0.6667, 0.4703], ["N", 0.3333, 1.0, 0.4703], ["N", 0.1667, 0.1667, 0.4703], ["N", 0.3333, 0.5, 0.4703], ["N", 0.5, 0.8333, 0.4703], ["N", 0.5, 0.3333, 0.4703], ["N", 0.6667, 0.6667, 0.4703], ["N", 0.8333, 1.0, 0.4703], ["N", 0.6667, 0.1667, 0.4703], ["N", 0.8333, 0.5, 0.4703], ["N", 0.0, 0.8333, 0.4703], ["N", 1.0, 0.3333, 0.4703], ["Ga", 0.1667, 0.6667, 0.4289], ["Ga", 0.3333, 1.0, 0.4289], ["Ga", 0.1667, 0.1667, 0.4289], ["Ga", 0.3333, 0.5, 0.4289], ["Ga", 0.5, 0.8333, 0.4289], ["Ga", 0.5, 0.3333, 0.4289], ["Ga", 0.6667, 0.6667, 0.4289], ["Ga", 0.8333, 1.0, 0.4289], ["Ga", 0.6667, 0.1667, 0.4289], ["Ga", 0.8333, 0.5, 0.4289], ["Ga", 0.0, 0.8333, 0.4289], ["Ga", 1.0, 0.3333, 0.4289], ["N", 0.0, 0.5, 0.4153], ["N", 0.1667, 0.8333, 0.4153], ["N", 0.0, 0.0, 0.4153], ["N", 0.1667, 0.3333, 0.4153], ["N", 0.3333, 0.6667, 0.4153], ["N", 0.3333, 0.1667, 0.4153], ["N", 0.5, 0.5, 0.4153], ["N", 0.6667, 0.8333, 0.4153], ["N", 0.5, 0.0, 0.4153], ["N", 0.6667, 0.3333, 0.4153], ["N", 0.8333, 0.6667, 0.4153], ["N", 0.8333, 0.1667, 0.4153], ["Ga", 0.0, 0.5, 0.3739], ["Ga", 0.1667, 0.8333, 0.3739], ["Ga", 0.0, 0.0, 0.3739], ["Ga", 0.1667, 0.3333, 0.3739], ["Ga", 0.3333, 0.6667, 0.3739], ["Ga", 0.3333, 0.1667, 0.3739], ["Ga", 0.5, 0.5, 0.3739], ["Ga", 0.6667, 0.8333, 0.3739], ["Ga", 0.5, 0.0, 0.3739], ["Ga", 0.6667, 0.3333, 0.3739], ["Ga", 0.8333, 0.6667, 0.3739], ["Ga", 0.8333, 0.1667, 0.3739], ["N", 0.1667, 0.6667, 0.3604], ["N", 0.3333, 1.0, 0.3604], ["N", 0.1667, 0.1667, 0.3604], ["N", 0.3333, 0.5, 0.3604], ["N", 0.5, 0.8333, 0.3604], ["N", 0.5, 0.3333, 0.3604], ["N", 0.6667, 0.6667, 0.3604], ["N", 0.8333, 1.0, 0.3604], ["N", 0.6667, 0.1667, 0.3604], ["N", 0.8333, 0.5, 0.3604], ["N", 0.0, 0.8333, 0.3604], ["N", 1.0, 0.3333, 0.3604], ["H", 0.3333, 1.0, 0.3388], ["H", 0.1667, 0.1667, 0.3388], ["H", 0.3333, 0.5, 0.3388], ["H", 0.5, 0.8333, 0.3388], ["H", 0.6667, 0.6667, 0.3388], ["H", 0.6667, 0.1667, 0.3388], ["H", 0.8333, 0.5, 0.3388], ["H", 0.0, 0.8333, 0.3388], ["H", 1.0, 0.3333, 0.3388], ["Ga", 0.9946, 0.4942, 0.999], ["Ga", 0.1687, 0.8311, 0.9998], ["Ga", 0.9968, 0.9974, 0.0005], ["Ga", 0.1638, 0.3305, 0.9985], ["Ga", 0.3286, 0.6615, 0.0001], ["Ga", 0.3301, 0.1625, 1.0], ["Ga", 0.4963, 0.4965, 0.0012], ["Ga", 0.666, 0.8302, 0.0], ["Ga", 0.4964, 0.996, 0.9993], ["Ga", 0.665, 0.3295, 0.9997], ["Ga", 0.8308, 0.6607, 0.0016], ["Ga", 0.8318, 0.1632, 0.9983], ["N", 0.1613, 0.6616, 0.0134], ["N", 0.3324, 0.9978, 0.0136], ["N", 0.1644, 0.1644, 0.0133], ["N", 0.3287, 0.4955, 0.0136], ["N", 0.4981, 0.83, 0.0131], ["N", 0.4979, 0.3287, 0.0136], ["N", 0.6652, 0.6643, 0.0142], ["N", 0.8309, 0.9979, 0.0134], ["N", 0.6648, 0.1623, 0.0128], ["N", 0.8305, 0.4942, 0.014], ["N", 0.0001, 0.8309, 0.0133], ["N", 0.9972, 0.3296, 0.0128], ["Ga", 0.1656, 0.6658, 0.0546], ["Ga", 0.3335, 0.9999, 0.0548], ["Ga", 0.1666, 0.167, 0.0546], ["Ga", 0.3321, 0.4992, 0.0547], ["Ga", 0.4998, 0.8331, 0.0545], ["Ga", 0.5, 0.3326, 0.0547], ["Ga", 0.6665, 0.6667, 0.0551], ["Ga", 0.833, 0.0002, 0.0546], ["Ga", 0.6667, 0.166, 0.0543], ["Ga", 0.8332, 0.4989, 0.055], ["Ga", 0.0005, 0.8334, 0.0547], ["Ga", 0.9997, 0.3329, 0.0542], ["N", 0.0, 0.5, 0.0685], ["N", 0.1667, 0.8333, 0.0685], ["N", 0.0, 0.0, 0.0685], ["N", 0.1667, 0.3333, 0.0685], ["N", 0.3333, 0.6667, 0.0685], ["N", 0.3333, 0.1667, 0.0685], ["N", 0.5, 0.5, 0.0685], ["N", 0.6667, 0.8333, 0.0685], ["N", 0.5, 0.0, 0.0685], ["N", 0.6667, 0.3333, 0.0685], ["N", 0.8333, 0.6667, 0.0685], ["N", 0.8333, 0.1667, 0.0685], ["Ga", 0.0, 0.5, 0.1099], ["Ga", 0.1667, 0.8333, 0.1099], ["Ga", 0.0, 0.0, 0.1099], ["Ga", 0.1667, 0.3333, 0.1099], ["Ga", 0.3333, 0.6667, 0.1099], ["Ga", 0.3333, 0.1667, 0.1099], ["Ga", 0.5, 0.5, 0.1099], ["Ga", 0.6667, 0.8333, 0.1099], ["Ga", 0.5, 0.0, 0.1099], ["Ga", 0.6667, 0.3333, 0.1099], ["Ga", 0.8333, 0.6667, 0.1099], ["Ga", 0.8333, 0.1667, 0.1099], ["N", 0.1667, 0.6667, 0.1235], ["N", 0.3333, 1.0, 0.1235], ["N", 0.1667, 0.1667, 0.1235], ["N", 0.3333, 0.5, 0.1235], ["N", 0.5, 0.8333, 0.1235], ["N", 0.5, 0.3333, 0.1235], ["N", 0.6667, 0.6667, 0.1235], ["N", 0.8333, 1.0, 0.1235], ["N", 0.6667, 0.1667, 0.1235], ["N", 0.8333, 0.5, 0.1235], ["N", 0.0, 0.8333, 0.1235], ["N", 1.0, 0.3333, 0.1235], ["Ga", 0.1667, 0.6667, 0.1649], ["Ga", 0.3333, 1.0, 0.1649], ["Ga", 0.1667, 0.1667, 0.1649], ["Ga", 0.3333, 0.5, 0.1649], ["Ga", 0.5, 0.8333, 0.1649], ["Ga", 0.5, 0.3333, 0.1649], ["Ga", 0.6667, 0.6667, 0.1649], ["Ga", 0.8333, 1.0, 0.1649], ["Ga", 0.6667, 0.1667, 0.1649], ["Ga", 0.8333, 0.5, 0.1649], ["Ga", 0.0, 0.8333, 0.1649], ["Ga", 1.0, 0.3333, 0.1649], ["N", 0.0, 0.5, 0.1784], ["N", 0.1667, 0.8333, 0.1784], ["N", 0.0, 0.0, 0.1784], ["N", 0.1667, 0.3333, 0.1784], ["N", 0.3333, 0.6667, 0.1784], ["N", 0.3333, 0.1667, 0.1784], ["N", 0.5, 0.5, 0.1784], ["N", 0.6667, 0.8333, 0.1784], ["N", 0.5, 0.0, 0.1784], ["N", 0.6667, 0.3333, 0.1784], ["N", 0.8333, 0.6667, 0.1784], ["N", 0.8333, 0.1667, 0.1784], ["Ga", 0.0, 0.5, 0.2198], ["Ga", 0.1667, 0.8333, 0.2198], ["Ga", 0.0, 0.0, 0.2198], ["Ga", 0.1667, 0.3333, 0.2198], ["Ga", 0.3333, 0.6667, 0.2198], ["Ga", 0.3333, 0.1667, 0.2198], ["Ga", 0.5, 0.5, 0.2198], ["Ga", 0.6667, 0.8333, 0.2198], ["Ga", 0.5, 0.0, 0.2198], ["Ga", 0.6667, 0.3333, 0.2198], ["Ga", 0.8333, 0.6667, 0.2198], ["Ga", 0.8333, 0.1667, 0.2198], ["N", 0.1667, 0.6667, 0.2334], ["N", 0.3333, 1.0, 0.2334], ["N", 0.1667, 0.1667, 0.2334], ["N", 0.3333, 0.5, 0.2334], ["N", 0.5, 0.8333, 0.2334], ["N", 0.5, 0.3333, 0.2334], ["N", 0.6667, 0.6667, 0.2334], ["N", 0.8333, 1.0, 0.2334], ["N", 0.6667, 0.1667, 0.2334], ["N", 0.8333, 0.5, 0.2334], ["N", 0.0, 0.8333, 0.2334], ["N", 1.0, 0.3333, 0.2334], ["H", 0.3333, 1.0, 0.255], ["H", 0.1667, 0.1667, 0.255], ["H", 0.3333, 0.5, 0.255], ["H", 0.5, 0.8333, 0.255], ["H", 0.6667, 0.6667, 0.255], ["H", 0.6667, 0.1667, 0.255], ["H", 0.8333, 0.5, 0.255], ["H", 0.0, 0.8333, 0.255], ["H", 1.0, 0.3333, 0.255], ["Zn", 0.9502, 0.5807, 0.8402], ["Zn", 0.3236, 0.9795, 0.9297], ["O", 0.1565, 0.3029, 0.8624], ["O", 0.3686, 0.9267, 0.8045], ["In", 0.833, 0.2076, 0.775], ["Zn", 0.8321, 0.827, 0.6508], ["O", 0.602, 0.7518, 0.7322], ["Zn", 0.0835, 0.5709, 0.7828], ["O", 0.3227, 0.109, 0.8433], ["In", 0.9703, 0.7703, 0.7685], ["O", 0.4403, 0.1998, 0.7904], ["Zn", 0.4772, 0.3359, 0.7244], ["O", 0.1477, 0.9819, 0.9108], ["O", 0.8148, 0.6345, 0.8568], ["O", 0.3359, 0.1398, 0.7322], ["O", 0.8387, 0.9908, 0.6815], ["Zn", 0.6271, 0.3509, 0.779], ["In", 0.8027, 0.8119, 0.7105], ["Zn", 0.0511, 0.353, 0.7209], ["O", 0.3591, 0.5204, 0.6786], ["O", 0.0108, 0.3361, 0.6801], ["O", 0.9901, 0.8406, 0.68], ["O", 0.013, 0.6751, 0.8033], ["In", 0.4868, 0.8057, 0.9392], ["In", 0.4969, 0.3364, 0.9397], ["O", 0.5096, 0.0058, 0.6336], ["In", 0.1737, 0.9025, 0.8254], ["Zn", 0.8303, 0.4986, 0.9327], ["O", 0.5072, 0.3456, 0.6821], ["O", 0.8278, 0.1579, 0.9588], ["O", 0.8382, 0.8328, 0.7879], ["O", 0.9734, 0.9368, 0.7381], ["O", 0.6678, 0.8225, 0.9605], ["Zn", 0.4293, 0.5857, 0.7164], ["Zn", 0.5468, 0.8933, 0.7266], ["Zn", 0.4232, 0.8032, 0.7849], ["Zn", 0.1945, 0.6809, 0.8859], ["O", 0.326, 0.16, 0.9605], ["O", 0.6728, 0.0567, 0.7482], ["Zn", 0.6528, 0.492, 0.8358], ["O", 0.5, 0.4971, 0.9628], ["In", 0.3431, 0.8389, 0.6599], ["In", 0.9965, 0.8206, 0.9421], ["Zn", 0.0536, 0.1136, 0.876], ["In", 0.9984, 0.674, 0.66], ["O", 0.8349, 0.8118, 0.9109], ["O", 0.7059, 0.2501, 0.7991], ["O", 0.3679, 0.8549, 0.7461], ["O", 0.2281, 0.5258, 0.7295], ["In", 0.5037, 0.1743, 0.6602], ["O", 0.9891, 0.9898, 0.9611], ["O", 0.8374, 0.6629, 0.6323], ["In", 0.6536, 0.1502, 0.936], ["In", 0.7603, 0.2659, 0.8693], ["O", 0.154, 0.5107, 0.9091], ["O", 0.6737, 0.1705, 0.6818], ["In", 0.8376, 0.3393, 0.6585], ["Zn", 0.3241, 0.2374, 0.8146], ["O", 0.6819, 0.6799, 0.6777], ["O", 0.0947, 0.2281, 0.7468], ["O", 0.6602, 0.5019, 0.9148], ["In", 0.1812, 0.5111, 0.6594], ["O", 0.3317, 0.3126, 0.9078], ["O", 0.5649, 0.7562, 0.8004], ["O", 0.3164, 0.6636, 0.9617], ["O", 0.3556, 0.8374, 0.9064], ["O", 0.0061, 0.669, 0.9134], ["In", 0.1596, 0.1555, 0.9367], ["In", 0.3488, 0.3474, 0.6572], ["O", 0.7922, 0.6534, 0.7406], ["O", 0.3406, 0.6753, 0.6334], ["O", 0.1759, 0.8318, 0.9603], ["O", 0.9841, 0.4862, 0.9594], ["In", 0.1654, 0.9972, 0.6569], ["O", 0.3421, 0.6572, 0.8603], ["O", 0.8822, 0.3349, 0.7357], ["In", 0.9983, 0.161, 0.6579], ["O", 0.607, 0.3086, 0.8523], ["O", 0.6699, 0.3362, 0.6341], ["O", 0.1475, 0.3137, 0.9596], ["O", 0.816, 0.3165, 0.9108], ["O", 0.0337, 0.3797, 0.7867], ["Zn", 0.8218, 0.9807, 0.9326], ["O", 0.4853, 0.4864, 0.8569], ["In", 0.6713, 0.9938, 0.6603], ["O", 0.8295, 0.6515, 0.9626], ["O", 0.0443, 0.6482, 0.7463], ["Zn", 0.1524, 0.6477, 0.9422], ["In", 0.0581, 0.3191, 0.8274], ["Zn", 0.9887, 0.0376, 0.7754], ["In", 0.8021, 0.897, 0.8263], ["In", 0.6343, 0.6592, 0.7696], ["O", 0.6683, 0.8373, 0.6322], ["O", 0.6643, 0.3243, 0.9602], ["O", 0.3361, 0.1725, 0.6325], ["O", 0.1677, 0.83, 0.6327], ["O", 0.9127, 0.1078, 0.8057], ["O", 0.3323, 0.0035, 0.6788], ["O", 0.2915, 0.6087, 0.7902], ["Zn", 0.6863, 0.1962, 0.7225], ["In", 0.4143, 0.5899, 0.8263], ["O", 0.835, 0.1681, 0.6335], ["O", 0.1728, 0.1733, 0.6798], ["O", 0.5116, 0.5062, 0.6324], ["O", 0.9892, 0.1448, 0.9117], ["O", 0.653, 0.9767, 0.9136], ["Zn", 0.6639, 0.651, 0.9455], ["In", 0.8465, 0.5047, 0.7272], ["Zn", 0.6713, 0.5121, 0.6599], ["O", 0.938, 0.4014, 0.8465], ["O", 0.1413, 0.9713, 0.7849], ["O", 0.2721, 0.3699, 0.8086], ["In", 0.5258, 0.1208, 0.8234], ["In", 0.3416, 0.019, 0.7649], ["In", 0.4275, 0.2486, 0.8777], ["O", 0.4855, 0.165, 0.9121], ["O", 0.1179, 0.7569, 0.8575], ["In", 0.3123, 0.4842, 0.8906], ["O", 0.1706, 0.6739, 0.6828], ["O", 0.1712, 0.3366, 0.6332], ["O", 0.4882, 0.988, 0.9598], ["O", 0.8371, 0.5026, 0.6826], ["In", 0.9985, 0.3295, 0.9332], ["O", 0.4437, 0.4681, 0.7467], ["O", 0.6623, 0.8048, 0.8578], ["In", 0.6609, 0.6492, 0.8855], ["In", 0.5266, 0.8636, 0.8776], ["Zn", 0.5207, 0.6732, 0.6561], ["O", 0.6368, 0.511, 0.7965], ["In", 0.1453, 0.1048, 0.7213], ["O", 0.5, 0.6647, 0.9077], ["In", 0.2483, 0.4243, 0.7669], ["Zn", 0.2151, 0.6958, 0.7248], ["O", 0.6216, 0.0595, 0.8543], ["O", 0.0029, 0.0027, 0.6316], ["In", 0.987, 0.8073, 0.8822], ["O", 0.9995, 0.9556, 0.8499], ["O", 0.0068, 0.5052, 0.6339], ["O", 0.6438, 0.3388, 0.7378], ["O", 0.5051, 0.8425, 0.6849]]}, "definitions": "The barrier for holes is the channel's valence edge less the insulator's, and that for electrons is the insulator's conduction edge less the channel's. By our own rule, the glass's valence edge passes over one filled level for every 20 anions, which in oxides usually puts it 0.2 to 0.7 eV under the highest, and with nitrogen can put it further. Its conduction edge passes over up to as many empty levels that are spread over fewer than ten atoms.", "run_times": ["r²SCAN and HSE06 on the channel's crystal (4 atoms): 11 s on 16 vCPUs (Intel Xeon).", "melt, quench and vibrations of the glass with PET-MAD, 6 runs (122 atoms): 1,154 to 4,194 s each on 4 vCPUs (AMD EPYC, Intel Xeon).", "r²SCAN relaxation of the glass in the DFT code, 6 runs (122 atoms): 116 to 1,095 s each on 16 vCPUs (AMD EPYC, Intel Xeon).", "levels of the glass in the DFT code, once with HSE06 and twice with dielectric-dependent PBE0, 6 runs (122 atoms): 378 to 1,961 s each on 16 vCPUs (AMD EPYC, Intel Xeon).", "melt and quench of the insulator on the channel with PET-MAD, 10 runs (308 atoms): 1,093 to 2,309 s each on 16 vCPUs (AMD EPYC, Intel Xeon).", "r²SCAN relaxation of the stack in the DFT code, 10 runs (398 atoms): 388 to 979 s each on 16 vCPUs (AMD EPYC, Intel Xeon)."]}